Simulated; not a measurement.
{"formula": "Fe7C3", "space_group": "Pnma", "property": "dilute substitutional solute", "of": {"solute": "O", "on_the_site_of": "C"}, "method": {"name": "r²SCAN supercell, relaxed in a fixed cell and corrected for its strain", "program": "dft", "known_error": "In pure non-magnetic metals, plain r²SCAN missed 22 measured heats of solution by 0.13 eV on average and up to 0.5, 32 changes of volume by 0.6 Å³ and up to 3.8, with transition metals' the worst, and 18 bindings with a vacancy by 0.07 eV and up to 0.2, and all three heats at saturation were 0.3 to 0.7 eV too high; no compound was checked; no magnet was checked in this functional."}, "notes": ["An element's sites are numbered in the order in which the structure lists them.", "The remaining notes are on the crystal's structure and ground state.", "r²SCAN puts the magnetic metals Cr, Fe and Co too low in energy beside many of their compounds, so one that has been made can seem unstable, most of all where that element is among its competing phases.", "r²SCAN can give a metal moments that are too large, or that the real one lacks, and can choose the wrong order."], "values": {"replaces": "C", "site": ["C", "8d", 0.0305, 0.0274, 0.8447], "heat_of_solution_from_its_element_eV": -1.25, "chemical_potential_of_the_replaced_atom_for_that_heat_from_its_element_eV": 0.0, "heat_of_solution_at_saturation_eV": 1.61, "change_of_volume_Å3_per_solute_atom": 4.7, "solute_moment_μB": 0.3}, "structure": {"cell": {"a": 4.502, "b": 6.856, "c": 11.815}, "sites": [["Fe", "4c", 0.0767, 0.25, 0.1271], ["Fe", "4c", 0.2521, 0.25, 0.9164], ["Fe", "4c", 0.2543, 0.25, 0.7042], ["Fe", "8d", 0.0727, 0.066, 0.3109], ["Fe", "8d", 0.25, 0.5657, 0.0208], ["C", "4c", 0.472, 0.25, 0.0633], ["C", "8d", 0.0305, 0.0274, 0.8447]], "relaxed_in": "r²SCAN", "starting_structure": "a calculated one from the Materials Project"}, "ground_state": {"method": "r²SCAN", "program": "dft", "energy_above_hull_meV_per_atom": 189, "magnetic_order": "ferromagnetic"}, "notes_on_the_results": {"notes": ["One atom of O took the place of one of C in a ferromagnetic supercell of 80 atoms that repeats every 8.2 Å, and the atoms were relaxed in the fixed cell. Each of two unlike sites was calculated.", "Its heat of solution on C2 is −1.25 eV, counted from O₂ molecules, so dissolving it gives off heat. By these energies the host lies above a mixture of other phases, and so can't grow in equilibrium. The conditions that those would set stand in for its growth, with a chemical potential, counted from the element at 0 K, of 0.00 eV for C. The heat would be −1.21 eV on C1. At saturation the heat on C2 is 1.61 eV, with chemical potentials, counted from the elements at 0 K, of −2.87 eV for O and 0.00 eV for C, in equilibrium with elemental C, elemental Fe and solid Fe₃O₄ from the Materials Project. The higher the heat at saturation, the less dissolves there. The other elements' sites weren't calculated, and may be cheaper. The host lies 189 meV per atom above its competing phases of other formulas, and is taken as level with them for the chemical potentials, which is a convention: setting them by the host and some of those phases could move a heat by many times that much. Such a host may gain by merely losing an atom of C, so this heat doesn't show that the O is bound in the empty site.", "With the O on C2, relaxing moves the nearest atoms: 6 Fe by 0.01 to 0.12 Å outwards. The O ends 0.06 Å off the site, and as nearest neighbours has 6 Fe at 2.00 to 2.12 Å. By the cell's stress and the host's bulk modulus, each atom of O would swell the crystal by 4.7 Å³, or 52% of a mean atom's volume. For the fixed cell's strain, 0.02 eV has been taken off its energy there. The O has a moment of 0.29 μB, along the host's. It changes the crystal's net moment by +2.35 μB.", "On C1 the O would change the volume by +5.2 Å³, has a moment of 0.29 μB along the host's, and has 6 Fe at 2.01 to 2.08 Å.", "No site between the atoms was calculated. Each cell was relaxed again after the O had been pushed 0.3 Å off its place, so that no symmetry could hold it. That gained no more than 0.02 eV. A lower form may still have been missed. Zero-point motion and the entropy of vibrations are left out."]}, "run_times": {"this_property": ["Choice of a supercell: 1 s on 16 vCPUs (AMD EPYC).", "r²SCAN single point, 4 runs (spin-polarised): from 1.8 min (40 atoms, 490 k-points) to 7.6 min (80 atoms, 245 k-points) on 16 vCPUs, summing to 15 min.", "r²SCAN single point (80 atoms, 245 k-points, spin-polarised): 20 min on 32 vCPUs (Intel Xeon).", "r²SCAN relaxation in a fixed cell, 6 runs (80 atoms, 24 k-points, spin-polarised): from 3.7 min to 8.3 min (both of those: 5 steps) on 16 vCPUs (Intel Xeon), summing to 33 min.", "Together these used 24 vCPU-hours.", "Its runs, timed or not, include those on the perfect crystal, but not any shared ones behind its elements' energies and its competing phases."]}}